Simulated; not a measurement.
{"formula": "MgTi5O10", "space_group": "P2_1/m", "property": "altermagnetism and spin splitting", "method": {"name": "r²SCAN+U (U = 1.4 eV on Ti)", "program": "dft", "known_error": "Its classing of a given order agreed with a second analysis for all 137 antiferromagnets in our tests, so it is as sure as the calculated order and structure."}, "notes": ["These values belong to the calculated collinear order, which may well not be the real one, and another order would have others.", "The remaining notes are on the crystal's structure and ground state.", "r²SCAN+U can choose the wrong magnetic order, or give one to a crystal that really has none.", "A U can give moments to a compound with one d electron that really has none, as it does the metal SrVO₃, and VO₂, whose ions really pair."], "caution": "The crystal's structure or ground state is in some doubt; see the notes after the results.", "structure": {"cell": {"a": 5.242, "b": 10.011, "c": 7.492, "beta": 109.63}, "sites": [["Mg", "2e", 0.0403, 0.25, 0.1528], ["Ti", "2e", 0.5433, 0.25, 0.6528], ["Ti", "4f", 0.047, 0.0627, 0.8201], ["Ti", "4f", 0.4533, 0.565, 0.6844], ["O", "2e", 0.4169, 0.25, 0.3641], ["O", "2e", 0.9125, 0.25, 0.8595], ["O", "4f", 0.181, 0.6116, 0.7726], ["O", "4f", 0.2185, 0.0651, 0.0942], ["O", "4f", 0.2851, 0.5681, 0.4053], ["O", "4f", 0.3194, 0.1165, 0.7268]], "relaxed_in": "r²SCAN+U (U = 1.4 eV on Ti)", "starting_structure": "a calculated one from the Materials Project"}, "values": {"is_altermagnet": false, "largest_spin_moment_within_a_sphere_μB": 0.63}, "ground_state": {"method": "r²SCAN+U", "program": "dft", "energy_above_hull_meV_per_atom": 0, "magnetic_order": "antiferromagnetic"}, "notes_on_the_results": {"notes": ["In the calculated order, spins are opposed in all of the Ti1–Ti1 pairs at 5.24 Å and in all at 5.46 Å. An element's sites are numbered as they come in the structure. The real crystal's pattern can be another.", "It isn't an altermagnet, since a translation takes one spin's atoms to the other's, which makes the two spins' bands the same at every k-point. None of the orders that were searched is one.", "The remaining notes are on the crystal's structure and ground state.", "The crystal comes out as a metal with its U, which suits insulators: a U favours moments, and an order of charges or orbitals that would open a gap can be missed."]}}